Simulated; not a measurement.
{"formula": "Cs2MoCl6", "space_group": "Fm-3m", "property": "lattice thermal conductivity", "of": {"temperature_K": 300}, "method": {"name": "the phonons' Boltzmann equation with three-phonon, four-phonon and isotope scattering but none by spins, and wave-like tunnelling between branches, on forces from r²SCAN+U+rVV10", "program": "The DFT code, phono3py 4.13 and FourPhonon 1.3, with our own scripts for the force constants", "known_error": "Our test against measurement left out runs that failed such a check."}, "notes": ["Wavevectors q are in the reciprocal axes of the conventional cell.", "The remaining notes are on the crystal's structure and ground state.", "r²SCAN+U+rVV10 can choose the wrong magnetic order, or give one to a crystal that really has none."], "caution": "Some of these results are doubtful; see the notes after them.", "values": {"conductivity_W_per_m_K": null}, "structure": {"cell": {"a": 10.196}, "sites": [["Cs", "8c", 0.25, 0.25, 0.25], ["Mo", "4a", 0, 0, 0], ["Cl", "24e", 0.2356, 0, 0]], "relaxed_in": "r²SCAN+U+rVV10 (U = 2.7 eV on Mo)", "starting_structure": "a measured one from the Crystallography Open Database"}, "ground_state": {"method": "r²SCAN+U+rVV10", "program": "dft", "energy_above_hull_meV_per_atom": 0, "magnetic_order": "ferromagnetic", "kind_of_order_is_decided_in_this_method": false}, "notes_on_the_results": {"notes": ["Those differ slightly, which adds to the error of any difference between the runs, and can by itself fail a check.", "The conductivity isn't settled, since the fitted force constants miss the cubic forces by 31.5%, where the limit is 25%. That is a failure of the fit, which in a magnet or a metal can come of the electrons changing their state as the atoms move.", "The solution itself came to 0.73 W/(m K), as a mean over directions. That and the figures below may be far off, and count as no values. The force constants were fitted to the forces in 56 randomly displaced supercells, with Born charges found by perturbation theory with PBEsol+U, on the crystal as relaxed in that, with a U of 4.38 eV on Mo.", "The forces are those of the ferromagnetic state that was calculated, at 0 K. Its spins or orbitals then have less symmetry than the crystal, so the fit averages the force constants over their domains, and misses the harmonic forces by 9.0%. Heat that the spins carry is left out, and so is their scattering of phonons. That scattering would lower the lattice's part, above all where the spins are disordered. In our test at 300 K, MnF₂, MnO and MnTe, and NiO and Fe₂O₃ with a U, came out at 0.7 to 1.4 times their measured conductivities, but Cr₂O₃ at 3.4 times.", "The heat capacity is 1.34 MJ/(m³ K). In displacements as large as classical thermal motion's, the cubic forces are 25% of the harmonic ones. The strongest bonds set that figure, which says little of a loosely held atom. Over all the modes, most of which carry little heat, the phonons' widths are on average 4.8% of their frequencies. Four-phonon collisions make 14% of the scattering of those that carry the heat.", "Half of the heat is carried by phonons below 29 cm⁻¹, and nine tenths below 82, in a spectrum that reaches 345 and whose widest gap runs from 254 to 301. Half is carried by free paths of over 9.2 nm, in modes that hold 2.0% of the heat capacity. Half is carried by phonons that are faster than 1.6 km/s, and half by those that live longer than 5.1 ps. These medians follow whichever modes still carry the heat, so more scattering can raise them.", "By frequency, in steps of 25 cm⁻¹ from zero, the shares of the heat are 37, 42, 9, 3, 0, 0, 1, 0, 1 and 3%, with 3% above 250. By branch, counted from the lowest at each wavevector, the first 6 carry 28, 22, 29, 2, 3 and 4%, and the other 21 together 12%.", "These are the 8 modes with the largest shares of the heat on this mesh of 1,331 wavevectors, each with its number of equivalent wavevectors, its frequency, speed and lifetime, and their joint share: branch 3 at q = (1/11, 1/11, 1/11), ×8, 15 cm⁻¹, 2.9 km/s, 26 ps, 5.7%; branch 3 at q = (2/11, 0, 0), ×6, 13 cm⁻¹, 2.3 km/s, 39 ps, 3.9%; branch 3 at q = (3/11, 1/11, 1/11), ×24, 26 cm⁻¹, 2.7 km/s, 8.1 ps, 3.4%; branch 1 at q = (3/11, 1/11, 1/11), ×24, 12 cm⁻¹, 1.8 km/s, 14 ps, 2.5%; branch 3 at q = (2/11, 2/11, 0), ×12, 23 cm⁻¹, 2.6 km/s, 9.6 ps, 2.1%; branch 3 at q = (5/11, 3/11, 1/11), ×48, 44 cm⁻¹, 2.0 km/s, 4.5 ps, 1.9%; branch 1 at q = (5/11, 3/11, 1/11), ×48, 19 cm⁻¹, 1.7 km/s, 5.9 ps, 1.8%; branch 1 at q = (4/11, 2/11, 0), ×24, 15 cm⁻¹, 2.0 km/s, 8.7 ps, 1.8%. The modes nearest Γ also stand for the longer waves that the mesh misses, so their shares, and those of the lowest frequencies, depend on the mesh.", "It would be 16% higher without four-phonon scattering, 1% higher with one isotope of each element, and 1% lower by relaxation times, which treat every collision as resisting the flow. Tunnelling between modes gives 15% of it, or 0.11 W/(m K), which is left out of the shares of the heat above. Our own correction for the longest sound waves, which phono3py's mesh samples poorly, gives 7% of the conductivity. In grains of 100 nm, whose walls scatter every phonon, it is 0.64 W/(m K), or 88% as much. That includes 0.11 W/(m K) of tunnelling, which was calculated again with the walls' scattering added to the modes' widths. Of the heat in those grains, tunnelling aside, half is carried below 31 cm⁻¹ and nine tenths below 90, and the lowest three branches carry 77%. Tunnelling isn't calculated again for the mean values without four-phonon scattering and with one isotope of each element, but is held at 0.11 W/(m K).", "By the fitted force constants, the lowest optical mode at Γ is 56 cm⁻¹, with 98% of its kinetic energy on Cs; and the lowest mode of the waves that double the cell, at L, is 31 cm⁻¹, moving the atoms mostly across the wavevector, with 47% of its kinetic energy on Cs, 34% on Cl and 19% on Mo. Under 40 cm⁻¹ the fit can be off by tens of cm⁻¹, and can hide a weak instability. A mode can be low because its atoms are heavy, so these shares needn't show which atom is held most loosely.", "At 300 K its phonons are strongly damped. Heat then also shifts their frequencies, which is left out, and can change the value by a third or more.", "A separate calculation of its harmonic spectrum, by frozen waves, found no imaginary mode at its own wavevectors.", "The remaining notes are on the crystal's structure and ground state.", "The magnetic order is undecided, since the lowest states are too close to rank with confidence. The spins lie 7.2 Å or more apart and hardly couple, so they would be paramagnetic at all but the lowest temperatures.", "The gap depends on the order: in r²SCAN+U+rVV10 and on the same k-points, another state, with opposed spins and no net moment, has a gap that is 0.14 eV wider.", "The gap in r²SCAN+U+rVV10 may be too narrow, but a U on Mo or W can also open a gap in a crystal that is really a metal."]}, "run_times": {"this_property": ["Drawing of randomly displaced supercells: 1 s on 4 vCPUs (Intel Xeon).", "r²SCAN+U+rVV10 single point, 59 runs (spin-polarised): from 37 s (27 atoms, 12 k-points) to 3.6 min (45 atoms, 2×2×2 k-mesh) on 16 vCPUs (AMD EPYC), summing to 1.8 h.", "r²SCAN+U+rVV10 single point (45 atoms, 6 k-points, spin-polarised): 42 min on 16 vCPUs (AMD EPYC).", "PBEsol+U single point, 4 runs (9 atoms, spin-polarised): from 6 s (3×3×3 k-mesh, light settings) to 11 s (50 k-points) on 4 vCPUs (AMD EPYC), summing to 32 s.", "PBEsol+U search for the lowest filling of the orbitals, 2 runs (9 atoms, 2×2×2 k-mesh, spin-polarised, light settings): 4 to 39 s each on 4 vCPUs (AMD EPYC).", "PBEsol+U relaxation (9 atoms, 50 k-points, spin-polarised, 6 steps): 16 s on 4 vCPUs (AMD EPYC).", "PBEsol+U relaxation (9 atoms, 5×5×5 k-mesh, spin-polarised, 2 steps): 9 s on 16 vCPUs (AMD EPYC).", "PBEsol+U single point with band energies, 2 runs (9 atoms, 5×5×5 k-mesh, spin-polarised): 16 s (bands at 19 k-points) and 18 s (bands at 33 k-points) on 4 vCPUs (AMD EPYC).", "PBEsol+U DFPT permittivity and Born charges with their ground state (9 atoms, 108 k-points, further k-points of its own for the field's response, spin-polarised): 42 s on 16 vCPUs (AMD EPYC).", "phono3py and FourPhonon, phonon Boltzmann transport with three-phonon scattering and randomly sampled four-phonon processes, after a fit of force constants to given forces (9 atoms, 1,331 three-phonon q-points): 84 s on 16 vCPUs (AMD EPYC).", "Together these used 40 vCPU-hours."]}}